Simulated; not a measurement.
{"material": "amorphous Al₀.₉Er₀.₁O₁.₅ on InAlAs₂", "family": "amorphous insulators on silicon, germanium and other cubic channels", "design": {"channel": "InAlAs2", "host": "Al", "guest": "Er", "share": 0.1, "nitrogen": 0}, "what": "one periodic stack of amorphous Al₀.₉Er₀.₁O₁.₅ and InAlAs₂(001), with two interfaces", "formula": "Al83Er7In24As40O111", "method": "A stack is periodic, with two abrupt interfaces on InAlAs₂(001), and has no native oxide, interlayer, hydrogen or fixed charge. Both of the channel's faces end in Al and In. The insulator has just enough extra anions to take the electrons of the faces' cut bonds. The channel is an unstrained, ordered cell of eight atoms, and not a random alloy. The insulator was melted and quenched between the faces by the learned potential PET-MAD, with every mass set to 25 u, under restraints that keep the channel whole, its back bonds free of anions, the anions apart and the film unpolarised. Then r²SCAN relaxed it for up to about eight steps at one k-point, with the channel's inner planes held, and lined up the two sides by the potentials at their atoms. The insulator's edges are medians over 6 cells of the glass alone, which PET-MAD quenched and r²SCAN relaxed. They are from PBE0 with 1/ε∞ of exact exchange, in one snapshot of PET-MAD's zero-point and 300 K vibrations. The channel's edges are HSE06's at r²SCAN's lattice, with the valence edge raised as spin–orbit coupling raises r²SCAN's. The code is our DFT code, but for the channel's lattice and spin–orbit shift and the glass's ε∞, which are VASP's.", "check_against_measurements": {"summary": "This method failed its check, against internal photoemission from one group on 12 channels and photoemission from seven groups on silicon. Between channels, a change in the insulator's conduction edge over the channel's valence edge was 0.68 eV off (root mean square), where 0.5 was allowed and predicting no change gives 0.70. A change of insulator was 0.69 eV off for electrons, against 0.64, and 0.87 for holes, against 0.92. Without silica, both were about twice as far off as predicting no change. Against internal photoemission, the conduction edges of insulators other than silica lay 0.5 eV too low on silicon, on average, and 0.5 eV too high on germanium. Barriers for holes were 0.7 eV too high on average, and Al₂O₃'s and HfO₂'s on silicon 0.9 to 2.3 eV too high. Nine of the alloy channels weren't compared, SiGe among them. The channel's gap, which the barrier for electrons subtracts, is unchecked, as are the density, the permittivity and the bonds.", "properties": {}}, "known_limit": "Where our DFT code holds a lanthanide's 4f shell in the core, it uses pslibrary's PAW files with an added f projector. That projector was set by agreement with VASP, so a repeat in VASP isn't wholly independent.", "caveats": ["The potential feels no long-range field, and it sets where the ions near the interface end up, and so the interface's dipole. Melting eight pairs again in r²SCAN moved their mean barriers by up to 0.7 eV, and the standard errors leave that out.", "A stack has a gap if r²SCAN gives it over 0.3 eV at its one k-point. The others are averaged in, and the mean is unsound if they are the majority.", "The learned potential treated Er as Y. DFT has Er with its 4f shell in the core, so the edges leave out any 4f levels.", "By our own rule, a cell is partly crystallised if its cations' strongest Bragg peak is over half a perfect crystal's. Glassy ones have 0.15 to 0.4 of it, and some lie between.", "The hybrid's gaps of these glasses can miss those of real films by about 2 eV either way. Silica's is 9.9 eV against a measured 8.9 (Afanas'ev and Stesmans, 2000)."], "against_photoemission": "This very pair wasn't compared. In the check's Al₂O₃ on InAlAs₂, the insulator's conduction edge over the channel's valence edge is 0.50 eV below one group's measured value, and the barrier for holes is 1.56 eV above what follows from that group's gap of the insulator. This design may miss by another amount.", "this_stack": {"electron_barrier_ev": 1.73, "hole_barrier_ev": 4.059, "r2scan_gap_at_one_k_point_ev": 1.738}, "mean_of_all_stacks": {"electron_barrier_ev": 2.057, "hole_barrier_ev": 3.732, "percent_with_a_gap": 100.0}, "partly_crystallised": false, "strongest_bragg_peak_of_the_cations": 0.183, "mean_atom_of_the_channel_faces": {"bonds_to_insulator_anions": 2.062, "bonds_to_insulator_cations": 0.438, "bonds_along_the_face": 0.0, "share_with_under_four_bonds": 0.0}, "largest_force_left_ev_angstrom": 0.083, "quench_ps": 14.1, "structure_from_learned_potential": {"lattice_angstrom": [[11.771, 0.0, 0.0], [0.0, 11.771, 0.0], [0.0, 0.0, 32.68]], "sites_fractional": [["Al", 0.986, 0.9656, 0.4622], ["In", 0.268, 0.2789, 0.4462], ["Al", 0.0462, 0.5199, 0.452], ["In", 0.2621, 0.7602, 0.447], ["Al", 0.4968, 0.993, 0.4481], ["In", 0.7172, 0.2232, 0.4512], ["Al", 0.4951, 0.4955, 0.4513], ["In", 0.7668, 0.7621, 0.4457], ["As", 0.1185, 0.3817, 0.4012], ["As", 0.3882, 0.1303, 0.4052], ["As", 0.1085, 0.876, 0.4073], ["As", 0.393, 0.6268, 0.4042], ["As", 0.6155, 0.375, 0.4056], ["As", 0.8918, 0.1212, 0.4145], ["As", 0.6171, 0.8738, 0.4032], ["As", 0.9004, 0.6255, 0.4068], ["Al", 0.9989, 0.2495, 0.3624], ["In", 0.2484, 0.0026, 0.362], ["Al", 0.0022, 0.7518, 0.3599], ["In", 0.255, 0.5064, 0.359], ["Al", 0.5013, 0.2518, 0.3596], ["In", 0.7569, 0.0057, 0.362], ["Al", 0.5033, 0.7503, 0.3592], ["In", 0.7567, 0.5032, 0.3621], ["As", 0.1142, 0.125, 0.3152], ["As", 0.3858, 0.375, 0.3152], ["As", 0.1142, 0.625, 0.3152], ["As", 0.3858, 0.875, 0.3152], ["As", 0.6142, 0.125, 0.3152], ["As", 0.8858, 0.375, 0.3152], ["As", 0.6142, 0.625, 0.3152], ["As", 0.8858, 0.875, 0.3152], ["Al", 0.0, 0.0, 0.2701], ["In", 0.25, 0.25, 0.2701], ["Al", 0.0, 0.5, 0.2701], ["In", 0.25, 0.75, 0.2701], ["Al", 0.5, 0.0, 0.2701], ["In", 0.75, 0.25, 0.2701], ["Al", 0.5, 0.5, 0.2701], ["In", 0.75, 0.75, 0.2701], ["As", 0.1142, 0.375, 0.2251], ["As", 0.3858, 0.125, 0.2251], ["As", 0.1142, 0.875, 0.2251], ["As", 0.3858, 0.625, 0.2251], ["As", 0.6142, 0.375, 0.2251], ["As", 0.8858, 0.125, 0.2251], ["As", 0.6142, 0.875, 0.2251], ["As", 0.8858, 0.625, 0.2251], ["Al", 0.0, 0.25, 0.1801], ["In", 0.25, 0.0, 0.1801], ["Al", 0.0, 0.75, 0.1801], ["In", 0.25, 0.5, 0.1801], ["Al", 0.5, 0.25, 0.1801], ["In", 0.75, 0.0, 0.1801], ["Al", 0.5, 0.75, 0.1801], ["In", 0.75, 0.5, 0.1801], ["As", 0.1142, 0.125, 0.1351], ["As", 0.3858, 0.375, 0.1351], ["As", 0.1142, 0.625, 0.1351], ["As", 0.3858, 0.875, 0.1351], ["As", 0.6142, 0.125, 0.1351], ["As", 0.8858, 0.375, 0.1351], ["As", 0.6142, 0.625, 0.1351], ["As", 0.8858, 0.875, 0.1351], ["Al", 0.9973, 0.0035, 0.0905], ["In", 0.2419, 0.2574, 0.0889], ["Al", 0.0112, 0.4944, 0.0881], ["In", 0.2519, 0.7412, 0.0864], ["Al", 0.4966, 0.0053, 0.0944], ["In", 0.7536, 0.2465, 0.0938], ["Al", 0.4953, 0.5067, 0.0894], ["In", 0.757, 0.7441, 0.0892], ["As", 0.1179, 0.3715, 0.0348], ["As", 0.3937, 0.1364, 0.0495], ["As", 0.1026, 0.8728, 0.0465], ["As", 0.3909, 0.6201, 0.0357], ["As", 0.6159, 0.3721, 0.0529], ["As", 0.89, 0.1385, 0.0454], ["As", 0.6106, 0.8819, 0.0538], ["As", 0.9025, 0.6218, 0.0447], ["Al", 0.9768, 0.258, 0.9878], ["In", 0.2675, 0.9864, 0.0173], ["Al", 0.9971, 0.7543, 0.9929], ["In", 0.2938, 0.4483, 0.9873], ["Al", 0.5165, 0.2541, 0.0032], ["In", 0.7241, 0.0317, 0.0134], ["Al", 0.5011, 0.7843, 0.0005], ["In", 0.7701, 0.4752, 0.0122], ["Al", 0.2813, 0.0454, 0.6737], ["O", 0.4072, 0.9551, 0.8231], ["O", 0.1307, 0.1267, 0.5661], ["O", 0.2964, 0.4702, 0.7078], ["Al", 0.045, 0.6486, 0.8252], ["Al", 0.184, 0.0982, 0.8432], ["O", 0.395, 0.8797, 0.9829], ["Al", 0.1284, 0.9167, 0.7316], ["Al", 0.6656, 0.5451, 0.7163], ["O", 0.3443, 0.2601, 0.5499], ["O", 0.5504, 0.7989, 0.7713], ["O", 0.5366, 0.8152, 0.6946], ["Al", 0.1069, 0.042, 0.9355], ["O", 0.5175, 0.5719, 0.7198], ["Al", 0.6823, 0.8264, 0.7315], ["O", 0.4803, 0.4079, 0.7809], ["Al", 0.9597, 0.1286, 0.8514], ["O", 0.3514, 0.9775, 0.6339], ["O", 0.6582, 0.2202, 0.7413], ["Al", 0.7976, 0.9558, 0.8095], ["O", 0.883, 0.3603, 0.9669], ["O", 0.6939, 0.2426, 0.5173], ["O", 0.5956, 0.0746, 0.4763], ["O", 0.6387, 0.8587, 0.6112], ["Al", 0.6379, 0.7016, 0.8782], ["Al", 0.6807, 0.3727, 0.5452], ["O", 0.7109, 0.9726, 0.9518], ["Al", 0.3695, 0.9583, 0.9371], ["O", 0.8627, 0.2259, 0.8612], ["Er", 0.9354, 0.454, 0.5511], ["Er", 0.7551, 0.7154, 0.6236], ["O", 0.6829, 0.3207, 0.6674], ["Al", 0.5394, 0.876, 0.8165], ["O", 0.7472, 0.1176, 0.6271], ["Er", 0.2554, 0.8214, 0.6243], ["Al", 0.3754, 0.8677, 0.5202], ["O", 0.4488, 0.3503, 0.9707], ["O", 0.7878, 0.8346, 0.7786], ["Al", 0.9186, 0.8411, 0.6883], ["Al", 0.2342, 0.515, 0.6623], ["Al", 0.37, 0.4113, 0.8229], ["Al", 0.9884, 0.1611, 0.5824], ["O", 0.0011, 0.2068, 0.6359], ["O", 0.8634, 0.8097, 0.5714], ["O", 0.3093, 0.4977, 0.5363], ["O", 0.6179, 0.6456, 0.579], ["Al", 0.2326, 0.5095, 0.8795], ["O", 0.7126, 0.3852, 0.8909], ["O", 0.0695, 0.4992, 0.7427], ["O", 0.7349, 0.9914, 0.5471], ["O", 0.2523, 0.888, 0.7626], ["Al", 0.1313, 0.1641, 0.7687], ["Al", 0.2986, 0.8813, 0.85], ["Al", 0.6219, 0.2005, 0.6431], ["Al", 0.8862, 0.1091, 0.6513], ["O", 0.4051, 0.7342, 0.613], ["O", 0.7193, 0.3937, 0.5972], ["Al", 0.1586, 0.9873, 0.5447], ["Al", 0.6568, 0.6128, 0.5248], ["Al", 0.4041, 0.3826, 0.5256], ["Al", 0.6443, 0.0866, 0.7658], ["O", 0.0765, 0.9875, 0.5017], ["O", 0.9784, 0.7574, 0.8581], ["O", 0.7251, 0.7399, 0.5084], ["Al", 0.6143, 0.075, 0.934], ["O", 0.9303, 0.2746, 0.558], ["O", 0.1676, 0.2847, 0.4957], ["Al", 0.2662, 0.7451, 0.7809], ["O", 0.8712, 0.8107, 0.977], ["O", 0.6457, 0.1574, 0.8919], ["O", 0.71, 0.6619, 0.7451], ["Al", 0.1345, 0.2758, 0.6396], ["O", 0.1494, 0.28, 0.7394], ["Er", 0.5274, 0.45, 0.6166], ["O", 0.2575, 0.1101, 0.7914], ["O", 0.2478, 0.0336, 0.9545], ["Al", 0.7837, 0.4408, 0.6427], ["O", 0.8679, 0.4028, 0.6874], ["Al", 0.8597, 0.6805, 0.8813], ["O", 0.3085, 0.8593, 0.9033], ["Al", 0.6621, 0.0051, 0.6], ["O", 0.5591, 0.576, 0.4876], ["Al", 0.7391, 0.8231, 0.9541], ["Al", 0.0318, 0.9033, 0.8675], ["O", 0.6378, 0.9774, 0.7281], ["O", 0.0664, 0.1678, 0.8168], ["O", 0.3063, 0.9782, 0.5476], ["O", 0.5353, 0.6122, 0.8996], ["O", 0.9365, 0.0278, 0.6033], ["O", 0.9669, 0.788, 0.6398], ["O", 0.117, 0.7095, 0.9674], ["Al", 0.8107, 0.4441, 0.9266], ["O", 0.0539, 0.0475, 0.7466], ["O", 0.6376, 0.2591, 0.8203], ["O", 0.1571, 0.3415, 0.5883], ["O", 0.0698, 0.0839, 0.8852], ["O", 0.1621, 0.6433, 0.6494], ["Al", 0.7633, 0.3015, 0.7119], ["O", 0.4457, 0.3162, 0.869], ["O", 0.6894, 0.5508, 0.6621], ["O", 0.286, 0.4704, 0.7823], ["Al", 0.9069, 0.0728, 0.7323], ["O", 0.0862, 0.8887, 0.9186], ["O", 0.8993, 0.5543, 0.6192], ["Al", 0.1913, 0.7625, 0.9262], ["O", 0.7773, 0.8001, 0.6882], ["Er", 0.4952, 0.1357, 0.8508], ["Al", 0.3033, 0.2934, 0.8884], ["Al", 0.4052, 0.6689, 0.8727], ["Al", 0.6454, 0.0997, 0.5258], ["O", 0.4092, 0.3848, 0.472], ["O", 0.2395, 0.3669, 0.8488], ["O", 0.614, 0.7581, 0.9697], ["Al", 0.9724, 0.8844, 0.5955], ["O", 0.969, 0.6134, 0.6936], ["O", 0.8626, 0.1873, 0.7029], ["O", 0.2785, 0.7487, 0.5142], ["O", 0.3172, 0.7445, 0.8315], ["O", 0.1088, 0.5622, 0.8587], ["Al", 0.1932, 0.4169, 0.746], ["O", 0.6502, 0.9803, 0.8202], ["Al", 0.6098, 0.3318, 0.7745], ["O", 0.9125, 0.9797, 0.8443], ["Al", 0.396, 0.5131, 0.7467], ["Al", 0.5211, 0.9689, 0.691], ["O", 0.4826, 0.0279, 0.9151], ["O", 0.4999, 0.2715, 0.6247], ["Al", 0.4855, 0.7201, 0.7307], ["O", 0.1245, 0.5742, 0.5637], ["O", 0.3764, 0.5313, 0.8546], ["Al", 0.194, 0.2505, 0.5446], ["O", 0.8837, 0.5588, 0.9072], ["O", 0.1641, 0.9399, 0.8409], ["O", 0.2436, 0.1798, 0.6534], ["O", 0.5583, 0.0615, 0.6511], ["O", 0.112, 0.4154, 0.6644], ["Er", 0.3991, 0.1253, 0.5954], ["O", 0.9102, 0.9894, 0.6868], ["O", 0.5039, 0.8394, 0.5413], ["O", 0.1578, 0.6054, 0.4704], ["O", 0.6057, 0.1531, 0.9808], ["Al", 0.5271, 0.7716, 0.5864], ["O", 0.3916, 0.9056, 0.4684], ["O", 0.9293, 0.6344, 0.7875], ["Al", 0.213, 0.6137, 0.52], ["Er", 0.5467, 0.4356, 0.9171], ["O", 0.0389, 0.143, 0.965], ["O", 0.8655, 0.8927, 0.4804], ["O", 0.7531, 0.7691, 0.9038], ["O", 0.5263, 0.7813, 0.8575], ["O", 0.7471, 0.6601, 0.8407], ["O", 0.5329, 0.4049, 0.5516], ["O", 0.1793, 0.9379, 0.6824], ["O", 0.6918, 0.4888, 0.9571], ["O", 0.7036, 0.4224, 0.7448], ["O", 0.7521, 0.4949, 0.5282], ["O", 0.2649, 0.4088, 0.9235], ["O", 0.3239, 0.4809, 0.6219], ["O", 0.0199, 0.8087, 0.7274], ["O", 0.9704, 0.4704, 0.4913], ["Al", 0.7897, 0.6862, 0.7896], ["Al", 0.3682, 0.0259, 0.7703], ["Al", 0.0116, 0.6404, 0.6418], ["O", 0.8102, 0.0657, 0.7734], ["Al", 0.2276, 0.4743, 0.5806], ["Al", 0.0248, 0.6538, 0.7439], ["O", 0.3554, 0.6697, 0.7488], ["O", 0.1146, 0.8819, 0.5812], ["O", 0.3881, 0.0244, 0.7146], ["O", 0.1295, 0.6921, 0.7827], ["Al", 0.9977, 0.4625, 0.6971], ["O", 0.5653, 0.0936, 0.5709], ["Al", 0.7241, 0.2586, 0.8641], ["O", 0.2782, 0.6482, 0.9071], ["O", 0.4972, 0.1042, 0.7815], ["O", 0.2939, 0.1471, 0.8758], ["Al", 0.7937, 0.863, 0.5276]]}, "structure_after_r2scan": {"lattice_angstrom": [[11.771, 0.0, 0.0], [0.0, 11.771, 0.0], [0.0, 0.0, 32.68]], "sites_fractional": [["Al", 0.9777, 0.9619, 0.4611], ["In", 0.266, 0.2765, 0.4464], ["Al", 0.0412, 0.5151, 0.4495], ["In", 0.2562, 0.754, 0.4455], ["Al", 0.4924, 0.9878, 0.4471], ["In", 0.7123, 0.2178, 0.4518], ["Al", 0.4944, 0.4878, 0.4514], ["In", 0.7624, 0.7568, 0.4448], ["As", 0.1181, 0.3774, 0.4004], ["As", 0.3854, 0.1282, 0.4054], ["As", 0.105, 0.8733, 0.407], ["As", 0.3926, 0.6232, 0.4049], ["As", 0.6152, 0.3703, 0.4055], ["As", 0.8884, 0.1208, 0.4147], ["As", 0.6147, 0.8701, 0.4028], ["As", 0.898, 0.6247, 0.4056], ["Al", 0.9973, 0.2473, 0.362], ["In", 0.2462, 0.0001, 0.3622], ["Al", 0.0006, 0.7506, 0.3592], ["In", 0.2541, 0.5046, 0.359], ["Al", 0.499, 0.2494, 0.3596], ["In", 0.755, 0.0038, 0.3623], ["Al", 0.5006, 0.7476, 0.3591], ["In", 0.7544, 0.5007, 0.362], ["As", 0.1142, 0.125, 0.3152], ["As", 0.3858, 0.375, 0.3152], ["As", 0.1142, 0.625, 0.3152], ["As", 0.3858, 0.875, 0.3152], ["As", 0.6142, 0.125, 0.3152], ["As", 0.8858, 0.375, 0.3152], ["As", 0.6142, 0.625, 0.3152], ["As", 0.8858, 0.875, 0.3152], ["Al", 0.0, 0.0, 0.2701], ["In", 0.25, 0.25, 0.2701], ["Al", 0.0, 0.5, 0.2701], ["In", 0.25, 0.75, 0.2701], ["Al", 0.5, 0.0, 0.2701], ["In", 0.75, 0.25, 0.2701], ["Al", 0.5, 0.5, 0.2701], ["In", 0.75, 0.75, 0.2701], ["As", 0.1142, 0.375, 0.2251], ["As", 0.3858, 0.125, 0.2251], ["As", 0.1142, 0.875, 0.2251], ["As", 0.3858, 0.625, 0.2251], ["As", 0.6142, 0.375, 0.2251], ["As", 0.8858, 0.125, 0.2251], ["As", 0.6142, 0.875, 0.2251], ["As", 0.8858, 0.625, 0.2251], ["Al", 0.0, 0.25, 0.1801], ["In", 0.25, 0.0, 0.1801], ["Al", 0.0, 0.75, 0.1801], ["In", 0.25, 0.5, 0.1801], ["Al", 0.5, 0.25, 0.1801], ["In", 0.75, 0.0, 0.1801], ["Al", 0.5, 0.75, 0.1801], ["In", 0.75, 0.5, 0.1801], ["As", 0.1142, 0.125, 0.1351], ["As", 0.3858, 0.375, 0.1351], ["As", 0.1142, 0.625, 0.1351], ["As", 0.3858, 0.875, 0.1351], ["As", 0.6142, 0.125, 0.1351], ["As", 0.8858, 0.375, 0.1351], ["As", 0.6142, 0.625, 0.1351], ["As", 0.8858, 0.875, 0.1351], ["Al", 0.9966, 0.0039, 0.0901], ["In", 0.2408, 0.2577, 0.0886], ["Al", 0.0096, 0.4942, 0.0874], ["In", 0.2512, 0.7416, 0.0862], ["Al", 0.4976, 0.0042, 0.0933], ["In", 0.7522, 0.2476, 0.0934], ["Al", 0.4947, 0.5068, 0.0888], ["In", 0.7556, 0.7446, 0.0895], ["As", 0.1147, 0.3689, 0.0333], ["As", 0.3906, 0.1348, 0.0485], ["As", 0.098, 0.8704, 0.0456], ["As", 0.3888, 0.6202, 0.0343], ["As", 0.6115, 0.3695, 0.0515], ["As", 0.8874, 0.1385, 0.0444], ["As", 0.6102, 0.8794, 0.0514], ["As", 0.8979, 0.6214, 0.0439], ["Al", 0.9694, 0.2562, 0.9864], ["In", 0.26, 0.9879, 0.0159], ["Al", 0.9885, 0.754, 0.9921], ["In", 0.2897, 0.4478, 0.9857], ["Al", 0.5113, 0.2514, 0.0018], ["In", 0.7232, 0.0312, 0.0109], ["Al", 0.4954, 0.7853, 0.9983], ["In", 0.7641, 0.4752, 0.0107], ["Al", 0.2709, 0.0381, 0.672], ["O", 0.3982, 0.9511, 0.8212], ["O", 0.1237, 0.1202, 0.564], ["O", 0.2846, 0.4662, 0.7065], ["Al", 0.0342, 0.6414, 0.8232], ["Al", 0.1757, 0.0975, 0.8409], ["O", 0.3881, 0.8808, 0.9814], ["Al", 0.1183, 0.9079, 0.7302], ["Al", 0.6574, 0.5397, 0.7144], ["O", 0.3379, 0.2508, 0.5471], ["O", 0.5429, 0.7927, 0.7717], ["O", 0.5265, 0.8043, 0.6952], ["Al", 0.0975, 0.0409, 0.9334], ["O", 0.5082, 0.5614, 0.7176], ["Al", 0.6725, 0.8206, 0.7312], ["O", 0.4766, 0.4061, 0.7807], ["Al", 0.9534, 0.1268, 0.85], ["O", 0.336, 0.9718, 0.6309], ["O", 0.6508, 0.2142, 0.7416], ["Al", 0.7899, 0.952, 0.8082], ["O", 0.8758, 0.3592, 0.9654], ["O", 0.6867, 0.2364, 0.5182], ["O", 0.5917, 0.0713, 0.4749], ["O", 0.6276, 0.8512, 0.61], ["Al", 0.6266, 0.6973, 0.8785], ["Al", 0.6784, 0.3649, 0.5477], ["O", 0.7058, 0.9722, 0.949], ["Al", 0.3607, 0.9574, 0.9356], ["O", 0.8531, 0.2212, 0.8584], ["Er", 0.9372, 0.4495, 0.5469], ["Er", 0.7445, 0.7168, 0.6225], ["O", 0.6417, 0.3095, 0.6694], ["Al", 0.5304, 0.8717, 0.8164], ["O", 0.733, 0.1117, 0.6258], ["Er", 0.2439, 0.8161, 0.6237], ["Al", 0.3694, 0.8603, 0.5183], ["O", 0.4451, 0.3475, 0.9686], ["O", 0.7794, 0.8295, 0.7775], ["Al", 0.9071, 0.8371, 0.6874], ["Al", 0.2253, 0.5087, 0.6606], ["Al", 0.3628, 0.4048, 0.8225], ["Al", 0.9811, 0.1572, 0.5801], ["O", 0.9914, 0.2016, 0.6336], ["O", 0.8539, 0.8055, 0.5712], ["O", 0.3067, 0.4904, 0.5353], ["O", 0.6167, 0.6446, 0.578], ["Al", 0.2223, 0.5052, 0.8778], ["O", 0.7051, 0.3814, 0.8898], ["O", 0.0568, 0.4886, 0.7408], ["O", 0.7249, 0.9844, 0.5463], ["O", 0.241, 0.8769, 0.7607], ["Al", 0.1192, 0.1563, 0.7657], ["Al", 0.2891, 0.88, 0.8489], ["Al", 0.6033, 0.1832, 0.6444], ["Al", 0.8739, 0.1051, 0.6486], ["O", 0.3915, 0.734, 0.6091], ["O", 0.7125, 0.3827, 0.6003], ["Al", 0.151, 0.9797, 0.5435], ["Al", 0.6562, 0.6054, 0.5255], ["Al", 0.4038, 0.376, 0.5264], ["Al", 0.6341, 0.0812, 0.7657], ["O", 0.0672, 0.9782, 0.5011], ["O", 0.968, 0.753, 0.855], ["O", 0.723, 0.7314, 0.5071], ["Al", 0.6054, 0.0725, 0.9324], ["O", 0.9269, 0.2723, 0.5552], ["O", 0.1584, 0.2818, 0.4942], ["Al", 0.2564, 0.7368, 0.7804], ["O", 0.8626, 0.8094, 0.975], ["O", 0.6347, 0.1552, 0.8902], ["O", 0.6977, 0.657, 0.7441], ["Al", 0.1257, 0.269, 0.6384], ["O", 0.1316, 0.2716, 0.7352], ["Er", 0.5262, 0.419, 0.6213], ["O", 0.2461, 0.1041, 0.7878], ["O", 0.2384, 0.033, 0.9525], ["Al", 0.7885, 0.456, 0.6377], ["O", 0.8544, 0.3941, 0.6817], ["Al", 0.8494, 0.6779, 0.8794], ["O", 0.2979, 0.8584, 0.9021], ["Al", 0.6476, 0.9972, 0.5995], ["O", 0.56, 0.5641, 0.4884], ["Al", 0.731, 0.823, 0.9519], ["Al", 0.0229, 0.897, 0.8649], ["O", 0.626, 0.971, 0.7279], ["O", 0.0566, 0.1637, 0.8138], ["O", 0.2989, 0.9727, 0.5444], ["O", 0.5243, 0.6016, 0.8965], ["O", 0.9264, 0.0245, 0.6007], ["O", 0.9567, 0.7837, 0.6391], ["O", 0.1073, 0.7106, 0.9656], ["Al", 0.8035, 0.4417, 0.9251], ["O", 0.042, 0.0395, 0.7438], ["O", 0.6288, 0.2541, 0.8194], ["O", 0.1528, 0.3329, 0.587], ["O", 0.0664, 0.0896, 0.8833], ["O", 0.1532, 0.6374, 0.6468], ["Al", 0.7451, 0.296, 0.7079], ["O", 0.4383, 0.3156, 0.8673], ["O", 0.6866, 0.5501, 0.6606], ["O", 0.278, 0.448, 0.7798], ["Al", 0.8949, 0.0692, 0.7296], ["O", 0.076, 0.8883, 0.9158], ["O", 0.894, 0.5542, 0.6155], ["Al", 0.1833, 0.7617, 0.9249], ["O", 0.7661, 0.7961, 0.687], ["Er", 0.4867, 0.1349, 0.8496], ["Al", 0.2965, 0.29, 0.8877], ["Al", 0.3939, 0.664, 0.8712], ["Al", 0.6368, 0.093, 0.5254], ["O", 0.409, 0.3776, 0.4725], ["O", 0.2304, 0.362, 0.8484], ["O", 0.602, 0.7595, 0.9643], ["Al", 0.9638, 0.8804, 0.5948], ["O", 0.9584, 0.6029, 0.6915], ["O", 0.8469, 0.1821, 0.6994], ["O", 0.2725, 0.7413, 0.5125], ["O", 0.3055, 0.743, 0.8308], ["O", 0.0984, 0.5566, 0.8568], ["Al", 0.1814, 0.4065, 0.7436], ["O", 0.6414, 0.977, 0.8182], ["Al", 0.6044, 0.3279, 0.7738], ["O", 0.9059, 0.9771, 0.8427], ["Al", 0.3874, 0.5021, 0.7461], ["Al", 0.511, 0.9567, 0.6913], ["O", 0.4735, 0.0266, 0.9129], ["O", 0.483, 0.2478, 0.6219], ["Al", 0.4802, 0.7085, 0.7323], ["O", 0.1167, 0.5595, 0.5596], ["O", 0.3601, 0.5316, 0.8502], ["Al", 0.1872, 0.2443, 0.5427], ["O", 0.8746, 0.556, 0.9047], ["O", 0.1545, 0.938, 0.839], ["O", 0.2323, 0.172, 0.6521], ["O", 0.5486, 0.0423, 0.6498], ["O", 0.1013, 0.4096, 0.662], ["Er", 0.3847, 0.1122, 0.5913], ["O", 0.8995, 0.9851, 0.6841], ["O", 0.4988, 0.8311, 0.5385], ["O", 0.1542, 0.5972, 0.4684], ["O", 0.6006, 0.151, 0.979], ["Al", 0.5179, 0.7639, 0.5841], ["O", 0.3859, 0.8997, 0.4663], ["O", 0.9177, 0.6276, 0.7857], ["Al", 0.2099, 0.6044, 0.5181], ["Er", 0.5433, 0.4307, 0.9172], ["O", 0.0264, 0.1401, 0.9625], ["O", 0.8565, 0.8891, 0.4791], ["O", 0.7449, 0.7672, 0.9017], ["O", 0.5153, 0.7781, 0.8576], ["O", 0.7349, 0.6561, 0.8396], ["O", 0.5298, 0.3954, 0.5546], ["O", 0.1701, 0.929, 0.681], ["O", 0.6848, 0.4883, 0.9553], ["O", 0.6974, 0.4169, 0.7423], ["O", 0.7516, 0.4872, 0.5312], ["O", 0.2585, 0.4063, 0.9223], ["O", 0.3172, 0.4715, 0.6212], ["O", 0.0091, 0.7999, 0.7255], ["O", 0.9585, 0.4642, 0.4868], ["Al", 0.7784, 0.6811, 0.7887], ["Al", 0.3607, 0.0225, 0.7691], ["Al", 0.0029, 0.6375, 0.6411], ["O", 0.8013, 0.0597, 0.7713], ["Al", 0.2232, 0.4659, 0.5793], ["Al", 0.0135, 0.6441, 0.7421], ["O", 0.3508, 0.6575, 0.7511], ["O", 0.1067, 0.8762, 0.5807], ["O", 0.3786, 0.0158, 0.7132], ["O", 0.1203, 0.6802, 0.7804], ["Al", 0.9856, 0.4507, 0.6952], ["O", 0.5504, 0.0802, 0.5687], ["Al", 0.7152, 0.2551, 0.863], ["O", 0.268, 0.646, 0.9055], ["O", 0.4869, 0.1027, 0.7807], ["O", 0.2913, 0.1444, 0.8717], ["Al", 0.7858, 0.8575, 0.5268]]}, "definitions": "The barrier for holes is the channel's valence edge less the insulator's, and that for electrons is the insulator's conduction edge less the channel's. By our own rule, the glass's valence edge passes over one filled level for every 20 anions, which in oxides usually puts it 0.2 to 0.7 eV under the highest, and with nitrogen can put it further. Its conduction edge passes over up to as many empty levels that are spread over fewer than ten atoms.", "run_times": ["r²SCAN and HSE06 on the channel's crystal in our DFT code (8 atoms): 322 s on 16 vCPUs (Intel Xeon).", "melt, quench and vibrations of the glass with PET-MAD, 6 runs (120 atoms): 1,157 to 2,822 s each on 4 vCPUs (AMD EPYC, Intel Xeon).", "r²SCAN relaxation of the glass in our DFT code, 6 runs (120 atoms): 134 to 721 s each on 16 vCPUs (AMD EPYC, Intel Xeon).", "levels of the glass in our DFT code, once with HSE06 and twice with dielectric-dependent PBE0, 6 runs (120 atoms): 161 to 387 s each on 16 vCPUs (AMD EPYC, Intel Xeon).", "melt and quench of the insulator on the channel with PET-MAD, 10 runs (265 atoms): 806 to 1,830 s each on 16 vCPUs (AMD EPYC, Intel Xeon).", "r²SCAN relaxation of the stack in our DFT code, 10 runs (265 atoms): 168 to 644 s each on 16 vCPUs (AMD EPYC, Intel Xeon)."]}